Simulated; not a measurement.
{"formula": "BiBO3", "space_group": "R-3c", "property": "refractive index and optical absorption", "method": {"name": "r²SCAN by independent particles, moved to HSE06's gap, without excitons, local fields, phonons or spin–orbit coupling", "program": "dft", "known_error": "In our tests on 54 crystals with direct gaps over 1.2 eV, it missed the refractive index measured below the gap by 3% on average, while Abbe numbers were about a quarter too high, and absorption near the edge was often only half the measured."}, "notes": ["The onsets share the error of HSE06's gap. In our tests on 56 compounds of Tl, Pb or Bi, HSE06 without spin–orbit coupling missed the measured gap by 0.5 eV on average, and was usually too wide.", "The remaining notes are on the crystal's structure and ground state.", "With spin–orbit coupling a gap in r²SCAN is usually too narrow, so it needn't be nearer the real one than the gap without."], "caution": "Some of these results are doubtful; see the notes after them.", "structure": {"cell": {"a": 5.116, "c": 17.255}, "sites": [["Bi", "6b", 0, 0, 0], ["B", "6a", 0, 0, 0.25], ["O", "18e", 0.2696, 0, 0.25]], "relaxed_in": "r²SCAN", "starting_structure": "a calculated one from the Open Quantum Materials Database"}, "values": {"refractive_index_at_long_wavelengths": 2.09, "electronic_permittivity": 4.38, "refractive_index_at_589_nm": 2.16, "refractive_index_at_589_nm_by_polarisation": {"across c": 2.18, "along c": 2.11}, "birefringence_at_long_wavelengths": 0.063, "birefringence_at_589_nm": 0.069, "abbe_number": 23, "onset_of_direct_absorption_at_1_per_μm_eV": 4.47, "onset_above_band_gap_eV": 0.76, "onset_of_direct_absorption_at_10_per_μm_eV": 4.54, "direct_absorption_at_589_nm_per_μm": 0, "efficiency_of_an_ideal_solar_cell_0.5_μm_thick_by_direct_absorption_percent": 0.0}, "ground_state": {"method": "r²SCAN", "program": "dft", "energy_above_hull_meV_per_atom": 17, "magnetic_order": "none"}, "notes_on_the_results": {"notes": ["Every transition is moved up by 0.69 eV, which makes the least direct gap 4.47 eV, as in HSE06. The band gap in HSE06 is 3.71 eV, and without phonons nothing is absorbed between the two.", "The transition across r²SCAN's least direct gap, at Γ, is allowed: its Kane energy 2|p|²/m is 1.93 eV, as a mean over polarisations (0.00 across c and 5.8 along c). Another strong transition lies only 0.11 eV higher, and isn't counted.", "The polarisations' onsets lie close together: their spread, from where one reaches 1 per μm to where all do, is 0.01 eV.", "Up to 11 eV, the mean ε₂, smoothed by 0.1 eV, has 5 peaks, of which the lowest in energy and the most prominent are 5.3 at 5.5 eV, 6.8 at 6.6 eV, 6.0 at 7.6 eV and 5.5 at 8.3 eV.", "Spin–orbit coupling, which is left out, narrows the least direct gap by 1.49 eV, and may move the onsets by as much. A solar cell's efficiency could be far from this one.", "The remaining notes are on the crystal's structure and ground state.", "Another structure of this formula, a measured one (COD 7209481) in space group P2_1/c, lies 17 meV per atom below the crystal.", "Without spin–orbit coupling, a wide gap in r²SCAN of an oxide of Bi is typically within about 10% of the measured edge of absorption."]}, "run_times": {"this_property": ["HSE06 single point with band energies (10 atoms, 50 k-points, bands at 2 k-points): 10 s on 16 vCPUs (AMD EPYC).", "r²SCAN single point with independent-particle optics (10 atoms, 196 k-points, 66 bands, k·p interpolation between the k-points): 31 s on 4 vCPUs (AMD EPYC).", "r²SCAN single point with independent-particle optics (10 atoms, 196 k-points, 1 k-point for the optics, 18 empty bands): 8 s on 4 vCPUs (AMD EPYC).", "Together these used 5.3 vCPU-minutes."]}}